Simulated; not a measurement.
{"formula": "CdZnTe2", "space_group": "Cm", "property": "spontaneous polarisation and its reversal", "method": {"name": "r²SCAN+rVV10, with a search for a non-polar structure from which the Berry phase could be followed, at 0 K", "program": "The DFT code, with our own scripts for that search", "known_error": "In our tests on eight crystals a second program repeated the reference's energy within about 4 meV per atom, but those references all had sound paths to their crystals, and lay less than 200 meV per atom above them."}, "notes": ["The reference was relaxed with its symmetry held, and is given with its own axes, origin and order of sites.", "The search went on to far references, which take a large shear, or a shift of over 1.2 Å for some atom or 0.56 Å as a root mean square.", "Spin–orbit coupling, which the path leaves out, may narrow the gap along it, and if it closes the gap the polarisation doesn't hold.", "The remaining notes are on the crystal's structure and ground state.", "The gap in r²SCAN+rVV10 is typically 20 to 30% too narrow, by our tests.", "With spin–orbit coupling a gap in r²SCAN+rVV10 is usually too narrow, so it needn't be nearer the real one than the gap without."], "caution": "Some of these results are doubtful; see the notes after them.", "structure": {"cell": {"a": 16.469, "b": 4.433, "c": 7.714, "beta": 117.39}, "sites": [["Cd", "2a", 0, 0, 0], ["Cd", "2a", 0.2414, 0, 0.9093], ["Zn", "2a", 0.4921, 0, 0.4873], ["Zn", "2a", 0.7496, 0, 0.4172], ["Te", "2a", 0.0501, 0, 0.6985], ["Te", "2a", 0.3097, 0, 0.3185], ["Te", "2a", 0.5676, 0, 0.248], ["Te", "2a", 0.8088, 0, 0.7966]], "relaxed_in": "r²SCAN+rVV10", "starting_structure": "a calculated one from the Alexandria database"}, "values": {"spontaneous_polarisation_μC_per_cm2": null, "switching_barrier_upper_bound_meV_per_atom": null, "polar_well_depth_upper_bound_meV_per_atom": null, "ideal_switching_field_upper_bound_MV_per_cm": null, "reference_energy_above_the_crystal_meV_per_atom": 91.2, "reference_structure": {"space_group": "C2/m", "cell": {"a": 16.296, "b": 4.436, "c": 7.732, "beta": 117.45}, "sites": [["Cd", "4i", 0.1784, 0, 0.0132], ["Zn", "4i", 0.3137, 0, 0.4782], ["Te", "4i", 0.122, 0, 0.3068], ["Te", "4i", 0.3872, 0, 0.2357]]}}, "ground_state": {"method": "r²SCAN+rVV10", "program": "dft", "energy_above_hull_meV_per_atom": 19, "magnetic_order": "none"}, "notes_on_the_results": {"notes": ["No firm polarisation or barrier is given. The reference is a non-polar structure halfway to the reversed crystal, but on the way to it the gap closes, or falls under 0.15 eV, in r²SCAN+rVV10 (whose gaps are usually too narrow). Followed across the little gap that is left, its path gives a polarisation of 46.9 μC/cm² along [−1 0 −0.98] and a barrier of at most 225 meV per atom, which are too unsure to be given as values. Each atom is taken straight to a nearby place of its kind in the reversed copy, so routes on which a group turns far, and most on which layers slide, aren't tried.", "With no firm path to it, a reference this high says little of how firmly the crystal is polar, and no depth is given for the polar well.", "A far one, in space group P-1, lies 194 meV per atom above the crystal. It gives no polarisation, since it has no gap, or one under 0.15 eV, in r²SCAN+rVV10 (whose gaps are usually too narrow).", "Of three far references that were found, DFT was given only the nearest two.", "The remaining notes are on the crystal's structure and ground state.", "Another structure of this formula, one from the Materials Project in space group I-42d, lies 15 meV per atom below the crystal."]}, "run_times": {"this_property": ["r²SCAN+rVV10 relaxation, 7 runs (8 atoms): from 14 s (45 k-points, 11 steps) to 42 s (192 k-points, 7 steps) on 16 vCPUs, summing to 2.2 min.", "r²SCAN+rVV10 single point with band energies (8 atoms, 45 k-points, bands at 92 k-points): 9 s on 16 vCPUs (AMD EPYC).", "r²SCAN+rVV10 single point with band energies (8 atoms, 45 k-points, bands at 11 k-points): 7 s on 4 vCPUs (AMD EPYC).", "r²SCAN+rVV10 single point with Berry-phase polarisation, 5 runs (8 atoms, 196 k-points): 57 s to 2.2 min each on 4 vCPUs (AMD EPYC), summing to 7.0 min.", "r²SCAN+rVV10 single point with Berry-phase polarisation, 2 runs (8 atoms, 196 k-points): 40 to 41 s each on 16 vCPUs (AMD EPYC).", "The learned potential PET-OMat, screening of polarisation-switching paths (8 atoms, 3 paths): 10 s on 4 vCPUs (AMD EPYC).", "r²SCAN+rVV10 single point (8 atoms, 420 k-points): 11 s on 16 vCPUs (AMD EPYC).", "Together these used 91 vCPU-minutes."]}}